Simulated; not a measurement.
{"formula": "BaMgSn", "space_group": "P6_3/mmc", "property": "electric field gradients and quadrupole couplings", "method": {"name": "r²SCAN", "program": "dft", "known_error": "In our tests on 74 crystals, 83 quadrupole couplings of various elements lay typically 10% from the measured ones, and within 25% four times in five, though small ones can be far off."}, "notes": ["The gradients are for atoms at rest. Vzz is the tensor's principal value of largest size. A coupling is the size of eQVzz/h, for the isotope's tabulated quadrupole moment Q (Stone, IAEA, INDC(NDS)-0833, 2021). A site's number counts its element's sites in the structure's order.", "Spin–orbit coupling is left out, which can move the gradients at and beside Sn. In our tests it moved some heavy elements' by next to nothing, and Bi's in Bi₂Se₃ by over half."], "caution": "The crystal's structure or ground state is in some doubt; see the notes after the results.", "structure": {"cell": {"a": 4.956, "c": 19.995}, "sites": [["Ba", "2a", 0, 0, 0], ["Ba", "2b", 0, 0, 0.25], ["Mg", "4f", "1/3", "2/3", 0.1222], ["Sn", "4f", "1/3", "2/3", 0.623]], "relaxed_in": "r²SCAN", "starting_structure": "a calculated one from the Alexandria database"}, "values": {"sites": {"Ba1": {"Vzz_1e21_V_per_m2": -1.08, "asymmetry": 0.0, "isotope": "137Ba", "quadrupole_coupling_size_MHz": 6.14, "highest_NQR_line_MHz": 3.07}, "Ba2": {"Vzz_1e21_V_per_m2": -5.34, "asymmetry": 0.0, "isotope": "137Ba", "quadrupole_coupling_size_MHz": 30.5, "highest_NQR_line_MHz": 15.2}, "Mg": {"Vzz_1e21_V_per_m2": 3.16, "asymmetry": 0.0, "Vzz_axis": "along c", "isotope": "25Mg", "quadrupole_coupling_size_MHz": 15.2, "highest_NQR_line_MHz": 4.56}, "Sn": {"Vzz_1e21_V_per_m2": 0.22, "asymmetry": 0.0}}}, "ground_state": {"method": "r²SCAN", "program": "dft", "energy_above_hull_meV_per_atom": 91, "magnetic_order": "none"}, "notes_on_the_results": {"notes": ["The remaining notes are on the crystal's structure and ground state.", "The crystal lies 91 meV per atom above another structure of this formula, in space group P4/nmm.", "In r²SCAN, a gap as narrow as this crystal's is often half the real one, or less.", "Spin–orbit coupling takes the ground state's density of states at the Fermi level from 0.00 to 0.08 per eV per atom."]}, "run_times": {"this_property": ["r²SCAN single point with electric field gradients (12 atoms, 676 k-points): 13 s on 16 vCPUs (Intel Xeon).", "r²SCAN single point with electric field gradients (12 atoms, 300 k-points): 43 s on 4 vCPUs (Intel Xeon).", "Together these used 6.3 vCPU-minutes."]}}